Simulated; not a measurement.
{"property": "core-level binding energies and their shifts (XPS)", "surface": "bare Cu(111)", "species": "Zr(NMe2)4 (tetrakis(dimethylamido)zirconium), adsorbed whole. Its Zr is bonded to 1 Cu of the surface; 2 of its N are each bonded to 1 Cu of the surface.", "structure_from": "r²SCAN+rVV10 in our DFT code relaxed it, after a search with a learned potential. It's the lowest structure found in which the adsorbate stays whole, and its reactions, which may lead lower, weren't searched for. In that functional it lies at -2.12 eV from the clean slab and the free adsorbate.", "series": ["Core levels after adsorption of compounds of Zr on bare Cu(111), changing the ligands", "Core levels after adsorption of the compounds M(NMe2)4 on bare Cu(111), changing the central atom M", "Core levels after adsorption of Zr(NMe2)4 on the close-packed faces of bare metals, changing the metal", "Core levels after adsorption of Zr(NMe2)4 on the metals, nitrides and oxides that meet in selective deposition, changing the surface"], "slab": "The slab was cut from the bulk crystal, with 4 atomic layers. The lowest 2 are held at the bulk's places. Its pattern was then repeated in a wider cell. Here its cell has 108 Cu, Zr, 8 C, 4 N and 24 H in all, on 1.48 nm², which makes 0.67 of the added species per nm².", "definition": "A binding energy is the energy that takes one electron out of that atom's core shell, with the other electrons relaxed and the nuclei held, as in the main line of an X-ray photoelectron spectrum (XPS). It counts from the Fermi level. For a shift from a gas, the clean face's work function is added. A shift is this line less the other, so that a positive one is a higher binding energy. Its initial-state part is the change in the depth of the shell's Kohn–Sham level without a hole, and its final-state part is the rest, which is negative where the hole is better screened. Satellites, multiplets and vibrations are left out.", "method": "Plane-wave PAW DFT in VASP 6.6.1, in r²SCAN, RPBE and PBEsol, all on that one structure, with a cutoff of 450 eV, real-space projectors, Gaussian smearing of 0.15 eV, a shifted 3×3 mesh, and the Coulomb kernel cut off across the vacuum. The PAW files are Cu, Zr_sv, C, N_GW and H. Each energy is the difference of two self-consistent total energies, with and without the hole (ΔSCF). The hole is spherical and has no spin, and the rest of the core is frozen. The runs have no spin. The electron goes to the Fermi level. Our own classical correction, for a charge and its mirror image with the calculated dipole, takes out the repulsion of the hole's periodic images. Charges are Bader's, from critic2, and count the hole's own. They're only a rough guide to a shift, since a hole makes its atom's basin swell, and the border between two atoms of one element moves easily. So a species' gain of Bader electrons overstates what the hole draws from the slab, most of all where its atom is bonded to the surface. A bond here is a distance within about 0.4 Å of the sum of two covalent radii.", "scale": "The calculation gives only differences, so each functional is made to match one measured line of each element, which no shift depends on: Zr 3d5/2 at 178.8 eV from the Fermi level in zirconium (as given by the X-Ray Data Booklet); N 1s at 405.52 eV in NH3 gas (as given by Jana and Herbert, 2023); C 1s at 290.84 eV in CH4 gas (as given by Wang and Chong, 2025); Cu 2p3/2 at 932.7 eV from the Fermi level in copper (as given by the X-Ray Data Booklet).", "known_errors": "Our lab check was on faces of metals, clean and with atoms or small molecules. r²SCAN missed 19 measured shifts of the substrate's own top atoms by 0.07 eV on average, or 20% of their mean size (RPBE by 0.06 eV and PBEsol by 0.06 eV), and by 0.1 at most, and had the right sign in 15 of the 15 of 0.2 eV or more. It missed 34 binding energies by 0.20 eV on average, or 0.05% (RPBE by 0.26 eV and PBEsol by 0.27 eV), and by 0.7 at most. In a change of those from one species or surface to another it missed by 0.29 eV, or 23% of the changes' mean size. That met our own marks. It had no case like this one, with such a species on this sort of substrate, so these values' errors may be larger. A transition metal's own line in a compound is less sure: r²SCAN missed 6 measured shifts of Ti, Cr, Fe and Co between gases by 0.45 eV on average, or 18% (HSE06 by 0.30 eV). The scale of Zr is set in a metallic crystal, and carries over to other materials less well. On such scales r²SCAN's binding energies of gases were off from measurements by -0.1 to +0.1 eV for Sn, -1.2 to -0.3 eV for Ti, -1.1 to -0.3 eV for Cr, +0.3 to +0.4 eV for Fe and +0.2 to +0.9 eV for Co (at most 0.3%), and no other element was tested. A distance between such a line and another element's has that error too, and shifts between like compounds should be surer. On the molecules by which we chose the PAW files, r²SCAN's shifts differed on average from those of all-electron PySCF, whose whole core relaxes, by 0.05 eV for Zr (2%; 4 molecules; 0.05 eV in the final-state part alone), 0.04 eV for N (1%; 8 molecules; 0.02 eV in the final-state part alone), 0.05 eV for C (1%; 10 molecules; 0.03 eV in the final-state part alone) and 0.09 eV for Cu (16%; 3 molecules; 0.10 eV in the final-state part alone). In tests on Al, Cu or Ru, a line moved by 0.02 eV on average and 0.07 at most with the holes twice as far apart, at the same coverage (6 holes, in PBEsol); by 0.01 eV on average and 0.02 at most with a finer k-mesh (6 holes, in PBEsol); by 0.04 eV on average and 0.14 at most with a cutoff of 600 eV and exact projectors (6 holes, in r²SCAN). At the top of a tall species the holes' distance moved one by 0.11 eV. No thicker slab of a metal was tested. No shift of a surface species from a free molecule was checked against measurements, and such a one also has the error of the face's vacuum level. The lines are for this coverage, and include the field of the species in the other cells. In three PBEsol tests outside metals, a quarter of the coverage moved a line by 0.14 to 0.37 eV, or 14 to 27% of the species' change to the vacuum level. A line also depends on its structure: bonds 0.02 Å shorter moved one molecule's Hf 4f by 0.22 eV.", "substrate": {"about": "Its own lines are of a hole in a supercell of 64 atoms of the bulk crystal, at the slab's calculated lattice. The scales' crystals have lattices of their own, so even a pure metal's line can differ a little from the one that sets its scale.", "binding_energy_eV": {"Cu 2p3/2": {"r²SCAN": 932.8, "RPBE": 932.81, "PBEsol": 932.81}}, "clean_face's_work_function_eV": {"r²SCAN": 4.85, "RPBE": 4.61, "PBEsol": 4.92}, "work_function_with_the_species_in_r²SCAN_eV": 3.62}, "lines": [{"line": "Zr 3d5/2", "atom": "Zr1", "which_is": "Zr in Zr(NMe2)4, bonded to 4 N, and to Cu of the surface", "atoms_like_it_with_itself": 1, "bond_lengths_ang": {"N": [2.05, 2.08, 2.15, 2.16], "surface Cu": [3.04]}, "height_over_the_clean_face's_outermost_heavy_atom_ang": 2.8, "binding_energy_eV": {"r²SCAN": 180.4, "RPBE": 180.27, "PBEsol": 180.1}, "shifts": [{"from": "free Zr(NMe2)4's Zr bonded to 4 N", "eV": {"r²SCAN": 0.03, "RPBE": -0.15, "PBEsol": 0.09}, "initial-state_part_in_r²SCAN_eV": 2.01, "final-state_part_in_r²SCAN_eV": -1.98}], "in_r²SCAN": {"bader_charge_without_and_with_the_hole_e": [2.27, 2.08], "species'_gain_of_bader_electrons_with_the_hole": 0.75, "correction_for_the_hole's_images_already_included_eV": -0.02}}, {"line": "N 1s", "atom": "N2", "which_is": "N in Zr(NMe2)4, bonded to 2 C and Zr, and to Cu of the surface", "atoms_like_it_with_itself": 2, "bond_lengths_ang": {"C": [1.46, 1.46], "Zr": [2.16], "surface Cu": [2.15]}, "height_over_the_clean_face's_outermost_heavy_atom_ang": 2.4, "binding_energy_eV": {"r²SCAN": 398.2, "RPBE": 398.25, "PBEsol": 398.35}, "shifts": [{"from": "free Zr(NMe2)4's N bonded to 2 C and Zr", "eV": {"r²SCAN": 0.21, "RPBE": 0.07, "PBEsol": 0.26}, "initial-state_part_in_r²SCAN_eV": 2.38, "final-state_part_in_r²SCAN_eV": -2.17}], "in_r²SCAN": {"bader_charge_without_and_with_the_hole_e": [-1.25, -1.2], "species'_gain_of_bader_electrons_with_the_hole": 0.5, "correction_for_the_hole's_images_already_included_eV": -0.02}}, {"line": "C 1s", "atom": "C3", "which_is": "C in Zr(NMe2)4, bonded to 3 H and N", "atoms_like_it_with_itself": 8, "bond_lengths_ang": {"H": [1.09, 1.1, 1.1], "N": [1.45]}, "height_over_the_clean_face's_outermost_heavy_atom_ang": 3.2, "binding_energy_eV": {"r²SCAN": 285.56, "RPBE": 285.55, "PBEsol": 285.46}, "shifts": [{"from": "free Zr(NMe2)4's C bonded to 3 H and N (the mean of 8 such atoms, at 290.89 eV in r²SCAN, which lie from 290.81 to 290.98)", "eV": {"r²SCAN": -0.48, "RPBE": -0.65, "PBEsol": -0.48}, "initial-state_part_in_r²SCAN_eV": 1.49, "final-state_part_in_r²SCAN_eV": -1.97}], "in_r²SCAN": {"bader_charge_without_and_with_the_hole_e": [0.34, -0.78], "species'_gain_of_bader_electrons_with_the_hole": 0.44, "range_of_the_like_atoms'_initial-state_shifts_from_this_one_eV": [-0.28, 0.11], "correction_for_the_hole's_images_already_included_eV": -0.04}}, {"line": "N 1s", "atom": "N4", "which_is": "N in Zr(NMe2)4, bonded to 2 C and Zr", "atoms_like_it_with_itself": 1, "bond_lengths_ang": {"C": [1.45, 1.45], "Zr": [2.08]}, "height_over_the_clean_face's_outermost_heavy_atom_ang": 4.9, "doubt": "With a hole in every cell the work function is under 2 eV, so the species probably draws too many electrons. In one such test, putting the holes twice as far apart cut those by 30%, and the line by 0.11 eV. The hole draws much of an electron from the slab, although it lies over 4 Å above the surface. That state may be weak in a spectrum, whose main line would then lie higher.", "binding_energy_eV": {"r²SCAN": 397.97, "RPBE": 397.99, "PBEsol": 398.09}, "shifts": [{"from": "free Zr(NMe2)4's N bonded to 2 C and Zr", "eV": {"r²SCAN": -0.03, "RPBE": -0.19, "PBEsol": 0.0}, "initial-state_part_in_r²SCAN_eV": 1.54, "final-state_part_in_r²SCAN_eV": -1.57}], "in_r²SCAN": {"bader_charge_without_and_with_the_hole_e": [-1.27, -1.19], "species'_gain_of_bader_electrons_with_the_hole": 0.54, "correction_for_the_hole's_images_already_included_eV": -0.17}}, {"line": "N 1s", "atom": "N5", "which_is": "N in Zr(NMe2)4, bonded to 2 C and Zr", "atoms_like_it_with_itself": 1, "bond_lengths_ang": {"C": [1.44, 1.45], "Zr": [2.05]}, "height_over_the_clean_face's_outermost_heavy_atom_ang": 3.0, "binding_energy_eV": {"r²SCAN": 397.92, "RPBE": 397.96, "PBEsol": 398.05}, "shifts": [{"from": "free Zr(NMe2)4's N bonded to 2 C and Zr", "eV": {"r²SCAN": -0.07, "RPBE": -0.22, "PBEsol": -0.04}, "initial-state_part_in_r²SCAN_eV": 1.96, "final-state_part_in_r²SCAN_eV": -2.03}], "in_r²SCAN": {"bader_charge_without_and_with_the_hole_e": [-1.29, -1.21], "species'_gain_of_bader_electrons_with_the_hole": 0.48, "correction_for_the_hole's_images_already_included_eV": -0.03}}, {"line": "Cu 2p3/2", "atom": "Cu6", "which_is": "surface Cu bonded to 9 Cu, and to N of the species", "atoms_like_it_with_itself": 2, "bond_lengths_ang": {"Cu": "2.53 to 2.70", "species N": [2.15]}, "height_over_the_clean_face's_outermost_heavy_atom_ang": 0.3, "binding_energy_eV": {"r²SCAN": 932.6, "RPBE": 932.6, "PBEsol": 932.6}, "shifts": [{"from": "the substrate's own line", "eV": {"r²SCAN": -0.21, "RPBE": -0.21, "PBEsol": -0.21}, "initial-state_part_in_r²SCAN_eV": -0.1, "final-state_part_in_r²SCAN_eV": -0.11}], "in_r²SCAN": {"bader_charge_without_and_with_the_hole_e": [0.09, 0.59], "correction_for_the_hole's_images_already_included_eV": 0.0}}, {"line": "Cu 2p3/2", "atom": "Cu7", "which_is": "surface Cu bonded to 9 Cu, and to Zr of the species", "atoms_like_it_with_itself": 1, "bond_lengths_ang": {"Cu": "2.46 to 2.59", "species Zr": [3.04]}, "height_over_the_clean_face's_outermost_heavy_atom_ang": 0.1, "binding_energy_eV": {"r²SCAN": 932.64, "RPBE": 932.63, "PBEsol": 932.62}, "shifts": [{"from": "the substrate's own line", "eV": {"r²SCAN": -0.17, "RPBE": -0.18, "PBEsol": -0.2}, "initial-state_part_in_r²SCAN_eV": -0.24, "final-state_part_in_r²SCAN_eV": 0.07}], "in_r²SCAN": {"bader_charge_without_and_with_the_hole_e": [-0.11, 0.37], "correction_for_the_hole's_images_already_included_eV": 0.0}}], "agreement_of_the_functionals": {"shifts_whose_sign_they_agree_on": 3, "shifts_whose_sign_they_disagree_on": 0, "other_shifts_within_0.1_eV_of_zero_in_one_or_more": 4, "their_mean_span": "0.14 eV, or 84% of the shifts' mean size"}, "clean_face's_top_atoms'_binding_energies_in_r²SCAN_eV": ["Cu bonded to 9 Cu, 0.0 Å deep: 932.48", "Cu bonded to 12 Cu, 2.0 Å deep: 932.77"], "structure": {"about": "In Å, with z along the outward normal. The atoms with lines are numbered, and the rest of the species and the slab's nearest atoms follow.", "cell_ang": [[13.081, 0.0, 0.0], [-6.541, 11.329, 0.0], [0.0, 0.0, 23.0]], "atoms": ["Zr1 0.00 0.00 0.00", "N2 1.09 -1.81 -0.44", "C3 -2.64 -1.29 0.42", "N4 0.31 0.03 2.06", "N5 -2.04 0.00 0.16", "Cu6 0.93 -1.33 -2.53", "Cu7 -1.28 -0.02 -2.75", "C 1.61 0.10 2.70", "C -0.72 0.03 3.08", "H 1.70 1.00 3.33", "H 1.78 -0.77 3.36", "H 2.43 0.12 1.98", "H -0.61 -0.83 3.76", "H -1.71 0.00 2.64", "H -0.65 0.93 3.71", "C 2.44 2.07 0.02", "N 1.08 1.81 -0.44", "C 0.23 2.91 0.02", "H 2.84 2.98 -0.44", "H 2.46 2.22 1.11", "H 3.12 1.25 -0.24", "H 0.25 2.98 1.12", "H -0.80 2.79 -0.32", "H 0.57 3.88 -0.38", "C 2.47 -1.76 0.03", "C 0.53 -3.10 -0.01", "H 2.93 -0.79 -0.18", "H 3.09 -2.52 -0.49", "H 2.53 -1.97 1.11", "H -0.47 -3.26 -0.42", "H 1.16 -3.93 -0.36", "H 0.48 -3.15 1.09", "C -3.02 1.05 0.31", "H -1.89 -2.09 0.39", "H -3.11 -1.32 1.42", "H -3.41 -1.54 -0.33", "H -2.60 2.04 0.10", "H -3.87 0.90 -0.38", "H -3.43 1.06 1.33", "Cu 0.94 1.31 -2.53", "Cu 3.14 -2.56 -2.86", "Cu 0.24 -0.01 -4.69", "Cu -3.40 -8.80 -2.86", "Cu -3.45 1.25 -2.84", "Cu -5.61 -7.52 -2.87", "Cu -3.45 -1.28 -2.84", "Cu -1.28 2.51 -2.85", "Cu 0.94 -3.84 -2.87", "Cu -1.28 -2.54 -2.85", "Cu -1.97 1.24 -4.86", "Cu -1.96 -1.26 -4.86", "Cu 3.12 -0.01 -2.85", "Cu 0.22 -2.50 -4.82", "Cu 2.36 -1.27 -4.82", "Cu -1.26 -5.06 -2.83", "Cu -5.62 -0.02 -2.82", "Cu -3.42 -6.29 -2.82", "Cu 5.28 -6.30 -2.83", "Cu 3.12 -5.06 -2.82", "Cu -3.44 -3.79 -2.82", "Cu -7.79 1.24 -2.82", "Cu -5.62 2.50 -2.82", "Cu 0.93 -6.32 -2.82"]}, "run_times": ["the ground state of a slab in VASP, in PBEsol and then RPBE and then r²SCAN (145 atoms): 6,354 s on 16 vCPUs (AMD EPYC).", "a core hole of a slab in VASP, in PBEsol and then RPBE and then r²SCAN, 7 runs (145 atoms): 4,804 to 19,013 s each on 16 vCPUs (AMD EPYC, Intel Xeon)."]}